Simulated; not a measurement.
{"formula": "InSn4Te5", "space_group": "Immm", "property": "Bader charges", "method": {"name": "r²SCAN+rVV10, with Bader's analysis of the density", "program": "our DFT code", "known_error": "In our tests on over 100 crystals, our DFT code's and VASP's mean charges of an element differed by 0.01 e in the median, and by about 0.3 e at most, in perchlorates, where our DFT code's match a calculation with all the electrons."}, "notes": ["A Bader charge is not an oxidation state: in a salt it's usually smaller, and in an alloy it also counts how the atoms share the space.", "Our own script averages the atoms' charges, and gives any maximum of the density on a bond between two like atoms of a non-metal or metalloid to those atoms.", "Electrons between the atoms, as in an electride, count as an atom's unless the density has a maximum there.", "The values leave out spin–orbit coupling."], "values": {"mean_charges_e": {"In": 0.65, "Sn": 0.68, "Te": -0.68}, "mean_basin_volumes_Å3": {"In": 24.0, "Sn": 25.6, "Te": 37.3}}, "structure": {"cell": {"a": 4.443, "b": 6.28, "c": 22.412}, "sites": [["In", "2a", 0, 0, 0], ["Sn", "4i", 0, 0, 0.1986], ["Sn", "4i", 0, 0, 0.3996], ["Te", "2d", 0.5, 0, 0.5], ["Te", "4j", 0.5, 0, 0.0993], ["Te", "4j", 0.5, 0, 0.2996]], "relaxed_in": "r²SCAN+rVV10", "starting_structure": "a calculated one from the Alexandria database"}, "ground_state": {"method": "r²SCAN+rVV10", "program": "our DFT code", "energy_above_hull_meV_per_atom": 17, "magnetic_order": "none"}, "run_times": {"this_property": ["Our DFT code, r²SCAN+rVV10 single point with Bader charges (10 atoms, 336 k-points): 13 s on 16 vCPUs (AMD EPYC)."]}}